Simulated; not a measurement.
{"property": "adsorption energy", "adsorbate": "CH2", "adsorbate_name": "methylene", "adsorbate_formula": "CH2", "surface": "bare Ir(111)", "series": ["Adsorption of CHx on bare Ir(111), changing the number of H", "Adsorption of CH2 on the close-packed faces of bare metals, changing the metal"], "definition": "The energy of the slab with one adsorbate, less those of the relaxed clean slab and the free adsorbate, so that a negative one means binding. It has no zero-point, thermal or spin–orbit term.", "method": "Plane-wave PAW DFT, with a dipole correction and Gaussian smearing of 0.2 eV, extrapolated to none. r²SCAN+rVV10 relaxed the slabs at a cutoff of 570 eV with a shifted 2×2 mesh, and their energies are single points with a shifted 3×3 mesh. rev-vdW-DF2, vdW-DF2 and RPBE each relaxed the lowest structure and its references again, with no search of its own (so a looser form may be lower in it) and with the slab scaled to its own lattice, at 510 eV (570 for vdW-DF2). The free adsorbate is in a box, at Γ with 0.01 eV of smearing. The DFT code's cutoffs are the middle of a smooth edge, and its single points have its search for lower electronic states. The slab's runs have no spin, and that with the adsorbate was tested for a magnetic state.", "slab": "The slab was cut from the bulk crystal, with 4 atomic layers. The lowest 2 are held at the bulk's places. Its cell has 64 Ir, and one adsorbate on one side, which is 0.98 per nm².", "search": "The learned potential PET-MAD with D3 and another learned potential proposed poses from 208 starts and 24 further moves. DFT took a few steps in 10 trials, and went on to relax 4. The search was for the whole molecule, and didn't look for its reactions, whose products may lie much lower. Starts were put in contact, so a barrier may lie between the gas and a structure here.", "known_errors": "Against 21 measured energies of atoms, CH₃, CO and NO on late transition metals, most at a higher coverage than ours, r²SCAN+rVV10 failed our check. It missed them by 0.55 eV on average (23% of their mean), always binding too strongly, and changes between like cases by 0.14 eV (38%). The other methods' errors in the energies were 20% in rev-vdW-DF2, 8% in vdW-DF2 and 8% in RPBE. For CO and NO alone r²SCAN+rVV10's error was 51%, and it put CO on another site on 4 of 5 metals where it is measured on top. Against the RPA on its own structures, on Cu, Ru, Mo and TiN, r²SCAN+rVV10 bound molecules more strongly by 0.42 eV on average (44%, in 38 cases), and atoms and radicals by 0.45 eV (12%, in 17). rev-vdW-DF2 did so by 21% and 13%. In 70 random cases, two searches that were at least as thorough as this one differed by over 0.05 eV in five (by up to 1.2 eV, or about 50%), and in a sixth only one of them found a minimum with the molecule whole. So a lower structure is missed in a few per cent or more. In 25 cases, 1.3 to 2 times the area moved the energy by 0.02 eV on average (1%), and 0.19 at most. On ten metallic faces two more held layers moved CO's and O's energies by 0.06 eV on average (2%), and by 0.13 at most. ", "adsorption_energy_eV": {"r²SCAN+rVV10": -4.26, "rev-vdW-DF2": -4.4, "vdW-DF2": -3.76, "RPBE": -3.83}, "agreement": "The 4 functionals agree on the sign. They span 0.64 eV, or 15% of r²SCAN+rVV10's value.", "lower_product_from_another_start": {"about": "So in r²SCAN+rVV10 the whole adsorbate is at best metastable. The barrier to this wasn't calculated and may be high, and other products may lie lower.", "binding": "It is split into CH (bonded to the surface's Ir) and H (bonded to the surface's Ir). Within the adsorbate 1 C–H bond opened.", "energy_from_the_same_zero_eV": {"r²SCAN+rVV10": -4.93, "rev-vdW-DF2": -5.0, "vdW-DF2": -4.1, "RPBE": -4.4}}, "in_r²SCAN+rVV10": {"geometry": {"about": "A bond here is a distance within 0.4 Å of the sum of two covalent radii, or 0.3 Å with H.", "binding": "Its C is bonded to 2 Ir of the surface.", "bonds_to_the_surface": {"adsorbate C (which had bonds to 2 H) to surface Ir": {"ang": [2.06, 2.06], "bond_index_ICOBI": [0.7, 0.7]}}, "height_of_its_lowest_C_over_the_outermost_Ir_ang": 1.66, "its_most_changed_bonds_free_and_adsorbed_ang": {"C–H": [[1.078, 1.095], [1.078, 1.094]]}, "angles_free_and_adsorbed_deg": {"at its bonded C": [[134.1], [110.6]]}, "largest_move_in_the_slab_but_for_H_ang": {"Ir": 0.11}, "shortest_distance_to_its_periodic_images_ang": 9.32}, "parts_of_the_energy_eV": {"straining_the_slab": 0.19, "straining_the_adsorbate": 0.23, "joining_the_two_in_those_shapes": -4.68}, "rVV10's_term_within_the_whole_eV": -0.18, "bader_charges_e": {"net_on_the_adsorbate's_atoms": -0.22, "at_its_closest_bonds_before_and_after": {"adsorbate C (which had bonds to 2 H)": [-0.17, -0.3], "surface Ir": [-0.07, 0.07]}}, "dipole_of_the_free_adsorbate_debye": 0.57, "work_function_clean_and_covered_eV": [5.63, 5.39], "d_band_centre_of_the_clean_site_from_the_fermi_level_eV": {"Ir": -2.32}, "moments_muB": {"free_adsorbate": 2.0, "clean_slab": 0.0, "slab_with_the_adsorbate": 0.0, "of_which_on_the_adsorbate_by_hirshfeld": 0.0}, "vibrations": {"about": "Harmonic and unscaled. The slab is fixed. Modes against the surface are rough, and those under 100 cm⁻¹ aren't listed.", "free_per_cm": [3366, 3133, 1058], "adsorbed_per_cm": [3054, 2972, 1387, 858, 717, 632, 589, 366, 109], "change_of_zero_point_energy_on_adsorption_eV": 0.19}, "structure": {"about": "In Å, from the slab's nearest atom, with z along the outward normal.", "cell_ang": [[10.844, 0.0, 0.0], [-5.422, 9.391, 0.0], [0.0, 0.0, 24.0]], "adsorbate": ["C -0.59 1.22 1.56", "H -1.36 0.79 2.21", "H 0.21 1.67 2.15"], "nearest_atoms_of_the_slab": ["Ir 0.00 0.00 0.00", "Ir -1.35 2.35 0.00", "Ir 1.41 2.37 -0.13", "Ir -2.76 -0.03 -0.12", "Ir 2.72 -0.01 -0.11", "Ir 0.00 4.71 -0.11", "Ir -4.07 2.34 -0.11", "Ir -1.35 -2.35 -0.12", "Ir -1.35 0.78 -2.27", "Ir -0.01 3.12 -2.27"]}}, "as_the_other_functionals_relaxed_it": {"rev-vdW-DF2": {"lattice_longer_by_percent": 0.6, "bond_from_its_C_to_Ir_ang": 2.07}, "vdW-DF2": {"lattice_longer_by_percent": 4.0, "bond_from_its_C_to_Ir_ang": 2.11}, "RPBE": {"lattice_longer_by_percent": 1.4, "bond_from_its_C_to_Ir_ang": 2.08}}, "orbital_levels_from_the_vacuum_eV": {"about": "An empty level within 1.2 eV of the vacuum is left out.", "r²SCAN+rVV10": {"free_adsorbate": {"highest_filled": -6.16, "lowest_empty": -2.29}}}, "runs_below": "They are those on the slab with its adsorbate, and any that ran out of memory. The references' had like inputs, and are left out with their warnings. The first steps were stopped after six on purpose, which the DFT code can call a failure.", "run_times": ["relaxations with a learned potential, and not DFT (67 atoms): 17 s on one shared H100.", "search for poses with the learned potential PET-MAD-S 1.6.0 and D3 (67 atoms): 331 s on 16 vCPUs (Intel Xeon).", "r²SCAN+rVV10 first steps from several poses in the DFT code, 3 runs (67 atoms): 397 to 1,488 s each on 8 vCPUs (Intel Xeon).", "r²SCAN+rVV10 relaxation, 3 runs (67 atoms): 215 to 412 s each on 8 vCPUs (AMD EPYC, Intel Xeon).", "r²SCAN+rVV10 forces at displaced structures, for vibrations, in the DFT code (67 atoms): 1,226 s on 8 vCPUs (AMD EPYC).", "r²SCAN+rVV10 single point (67 atoms): 1,328 s on 16 vCPUs (Intel Xeon).", "r²SCAN+rVV10 single point (67 atoms): 591 s on 8 vCPUs (Intel Xeon).", "rev-vdW-DF2 relaxation, 2 runs (67 atoms): 115 to 295 s each on 8 vCPUs (AMD EPYC, Intel Xeon).", "rev-vdW-DF2 single point, 2 runs (67 atoms): 109 to 113 s each on 8 vCPUs (Intel Xeon).", "vdW-DF2 relaxation, 2 runs (67 atoms): 249 to 349 s each on 8 vCPUs (Intel Xeon).", "vdW-DF2 single point, 2 runs (67 atoms): 198 to 365 s each on 8 vCPUs (Intel Xeon).", "RPBE relaxation, 2 runs (67 atoms): 75 to 106 s each on 8 vCPUs (AMD EPYC).", "RPBE single point, 2 runs (67 atoms): 87 to 175 s each on 8 vCPUs (AMD EPYC, Intel Xeon)."]}